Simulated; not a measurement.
{"film": "amorphous In–Ga–Zn oxide (In:Ga:Zn = 2:3:1)", "defect": "an added O₂ molecule", "series": "O₂ molecules in amorphous In–Ga–Zn oxide (In:Ga:Zn = 2:3:1), from site to site", "method": "Plane-wave PAW DFT in our DFT code, at the one k-point (¼, ¼, ¼) and at the film's own fixed lattice. r²SCAN found the structures, with the middle of a smooth cutoff at 330 eV in the searches and then at 540 eV. HSE06, DD-PBE0 and HISS are single points at those structures, at 510 eV. DD-PBE0 has 1/ε∞ = 0.282 of exact exchange, by the film's calculated ε∞, and HISS is a double range-separated hybrid. An even number of electrons was relaxed without spin, and then tested for a lower magnetic state in r²SCAN, but not in the hybrids. \"HSE06, relaxed\" is no single point, but has each structure converged again in HSE06. At each charge DFT relaxed starting structures about the site. Where a first round of those gave a form of the wanted sort, with an even number of electrons, a learned potential proposed more. The lowest form of that sort was taken, which needn't be the lowest in the cell. Where hops were searched, it then settled, step by step, into any lower minimum that it reaches with its charge kept, either over less than 0.2 eV or, if that minimum is no hop away, by a way no higher than its lowest hop. The film wasn't annealed about it. The two added O stay bonded: as a molecule at 0, a superoxide at −1 and a peroxide at −2. Unlike other even forms, the molecule was relaxed with spin, as a triplet, and has to keep at least 1.4 of its spin of 2 on its own atoms. Two separate added O may lie lower, and so may the charge −4, as two oxide ions. The first starts lay within about 3.5 Å of the chosen O, and were followed wherever they relaxed to. No dispersion correction was added, which would lower a molecule's energy in the film. Its turning and rattling are treated as harmonic vibrations, which is crude in a wide void. A formation energy has the Fermi level at the same method's conduction edge, counts O from ½O₂ at rest, and has Kumagai and Oba's correction for a charge's images. A level (q/q′) is the Fermi level at which those charges' lowest forms tie. Unless they say otherwise, levels are counted from the same method's conduction edge in the perfect cell, with its atoms at rest, so a positive one is in the band. The valence edge is that cell's highest filled level, and a level under it means that the holes would rather be in the band. Two charges' forms may lie at different places, and what is calculated from both then includes the energy of that move. The edges are from a 2×2×2 mesh through Γ. Electrons that spread over more than a quarter of the atoms are the band's, and give no value. Atoms' charges and spins, lengths and harmonic wavenumbers are r²SCAN's, the last with all but the defect's own atoms held. A free energy adds the ideal gases, those atoms' modes and an O₂'s spin states, less the chosen O's three modes for each O of the film that those atoms include or replace, and no other change in the film's vibrations or edges. To see whether the glass itself had relaxed, each of r²SCAN's forms was undone and relaxed, which can miss a gain. A form one hop away wasn't, and may include one. It's the end of a hop that was recorded, and others may end lower. In, Ga and Zn count as bonded to O, F or N within 2.65, 2.35 and 2.5 Å, and to Cl within 0.35 more. Two anions are bonded within 2.1 Å, or 2.3 with Cl. A metal's count of O leaves out an added O₂. Its bond to O is broken or made if it passes that length by 0.15 Å on both sides. Coordinates are in Å from the middle of the defect's anions, or from the O that has most of a lone hole, as are a form's distances to the chosen site and to other forms. The film's change leaves out any atom that is added or taken out, with its bonds.", "film's_making": "The film is modelled by 8 cubic, periodic and stoichiometric cells of 174 atoms, with no surface and no hydrogen of their own. A learned potential cooled each from a melt, at 10 K/ps from 1,900 to 700 K, at no pressure. r²SCAN relaxed the cells to zero pressure, though a cube keeps a shear stress of about 1 GPa, and aged them: it put a vacancy (neutral, and +2) or a proton at each O, or a hydride beside each metal atom, relaxed, undid that and relaxed again, and kept any form that was over 0.04 eV lower with no O–O or metal–metal bond. A wider search can still find lower ones. A sputtered or ALD film isn't made so, and its structure may differ.", "known_errors": "At 30 sites of ten such defects in three compositions, r²SCAN's search was repeated with up to twice the starts and other random shakes. Of their 55 forms, 51 kept their energy within 0.05 eV. The other four differed by 0.3 to 0.5 eV (20 to 35% of r²SCAN's mean gap), two each way, so a search can miss a lower form. In cells four times as large, relaxed again in r²SCAN at the lower cutoff and with no new search, 55 formation energies moved by 0.13 eV, and 39 levels by 0.12 (root mean squares; both about 9% of that gap). Those of charged added O, of two holes and of two trapped electrons moved by up to 0.5. At the same structures, 16 r²SCAN levels differed in VASP by 0.04 eV, and 47 formation energies by 0.08 (root mean squares; 3 and 6% of that gap). From each method's conduction edge, 27 two-electron levels of added O, and of N, F or Cl in an O's place, lay on average 0.60 eV higher in r²SCAN than in the RPA with G₀W₀'s edge, and 0.42 higher in HSE06 (20 and 14% of G₀W₀'s gap). DD-PBE0's and HISS's differed from the RPA's by 2 and 4% of it (root mean squares).", "lab_check": "No energy or level of this defect in an amorphous film was compared with a measurement, so those and their trends with composition are unchecked. We found no sound measured energy of a peroxide of In, Ga or Zn. In crystals, the enthalpies of making Li₂O₂, SrO₂ and BaO₂ from their metals' oxides and O₂ were compared with measured ones, at 298 K and with r²SCAN's harmonic modes. HSE06's were too high by 0.29 eV for each added O (a root mean square; 49% of their size), which misses our bar of 0.2 eV, DD-PBE0's by 49%, HISS's by 41% and r²SCAN's by 27%. HSE06's changes between metals were off by 17% of the measured changes, within our bar of 50%. HSE06's gap of amorphous InGaZnO₄ is 21% under measured ones, and DD-PBE0's and HISS's are 8 to 9% over.", "cell": {"atoms": "In24 Ga36 Zn12 O102", "side_Å": 13.13, "film's_density_g/cm³": 5.81}, "site": "cell 6, site 112, an O that was chosen beside its cell's widest void", "cell's_gap_eV": {"r²SCAN": 1.62, "HSE06": 2.73, "DD-PBE0": 3.75, "HISS": 3.71, "HSE06, relaxed": 2.79}, "calculated_static_permittivity_in_the_correction": 12.9, "charges": [{"charge": "0", "starting_structures": "28, of which 1 shared their charge with a band, or had another spin on the molecule", "it_is": "a triplet O₂ molecule", "bonds": ["O–O at 1.205 Å"], "its_anions": [{"atom": "O", "its_metals_(and_how_many_O_each_has)": "none", "Bader_charge_e": -0.03, "spin": 0.96}, {"atom": "O", "its_metals_(and_how_many_O_each_has)": "none", "Bader_charge_e": -0.01, "spin": 0.99}], "from_the_chosen_site_Å": 2.98, "film's_change": {"furthest_move": "O by 0.03 Å"}, "atoms_within_3.5_Å_xyz": "O -0.35 0.27 -0.41; O 0.35 -0.27 0.41; O -0.74 1.42 2.53; O 2.68 0.89 -1.06; O 1.94 -1.85 -1.66; O -0.74 -3.09 -0.22; Ga -1.52 2.63 1.30; O -0.30 3.38 0.09; O -0.75 -1.74 -2.84; Zn 1.13 -3.19 -0.70", "its_own_atoms'_wavenumbers_cm⁻¹": [1614, 130, 95, 87, 62, 31], "formation_energy_eV": {"r²SCAN": -0.09, "HSE06": 0.15, "DD-PBE0": 0.14, "HISS": 0.12, "HSE06, relaxed": 0.14}, "to_add_for_a_free_energy_eV": {"against": "0.2 bar of O₂", "100 °C": 0.52, "250 °C": 0.7}}, {"charge": "−1", "starting_structures": "14, of which 3 shared their charge with a band, or had another spin on the molecule", "it_is": "a superoxide ion", "bonds": ["O–O at 1.313 Å"], "its_anions": [{"atom": "O", "its_metals_(and_how_many_O_each_has)": "Zn at 2.08 Å (3 O)", "Bader_charge_e": -0.36, "spin": 0.51}, {"atom": "O", "its_metals_(and_how_many_O_each_has)": "Zn at 2.19 Å (4 O), In at 2.27 Å (4 O)", "Bader_charge_e": -0.42, "spin": 0.42}], "from_the_chosen_site_Å": 3.64, "film's_change": {"furthest_move": "O by 0.25 Å", "bonds_broken": "1 In–O"}, "atoms_within_3.5_Å_xyz": "O -0.53 -0.37 0.08; O 0.53 0.37 -0.08; Zn -1.17 -1.15 -1.74; Zn 2.13 0.27 1.41; O 0.35 0.19 2.62; In 1.39 0.95 -2.10; Ga -1.04 -1.03 2.36; O -0.37 0.01 -2.93; O 2.81 1.11 -0.28; O -2.60 -0.34 1.58; O -0.64 -2.84 -1.12; O 2.48 -1.75 1.02; O -0.32 -2.64 1.87", "its_own_atoms'_wavenumbers_cm⁻¹": [1216, 484, 324, 287, 180, 104], "highest_filled_Kohn–Sham_level,_where_it's_over_the_valence_edge_and_lies_at_the_defect,_from_the_conduction_edge_eV": {"r²SCAN": -0.98, "HSE06": -2.2, "DD-PBE0": -3.24, "HISS": -3.21, "HSE06, relaxed": -2.21}, "formation_energy_eV": {"r²SCAN": -0.27, "HSE06": -0.2, "DD-PBE0": -0.68, "HISS": -0.9, "HSE06, relaxed": -0.25}, "of_which_the_images'_correction_in_r²SCAN_eV": 0.11, "to_add_for_a_free_energy_eV": {"against": "0.2 bar of O₂", "100 °C": 0.71}}, {"charge": "−2", "starting_structures": "40", "it_is": "a peroxide ion", "bonds": ["O–O at 1.471 Å"], "its_anions": [{"atom": "O", "its_metals_(and_how_many_O_each_has)": "Ga at 1.96 Å (3 O), In at 2.22 Å (4 O)", "Bader_charge_e": -0.74}, {"atom": "O", "its_metals_(and_how_many_O_each_has)": "Ga at 1.98 Å (4 O), Ga at 2.03 Å (4 O)", "Bader_charge_e": -0.68}], "from_the_chosen_site_Å": 2.88, "film's_change": {"furthest_move": "Zn by 1.19 Å", "move_over_0.5_Å": "4 Zn and 6 O", "bonds_broken": "3 In–O, 1 Ga–O and 5 Zn–O", "bonds_made": "2 Ga–O and 4 Zn–O"}, "atoms_within_3.5_Å_xyz": "O 0.28 -0.49 0.47; O -0.28 0.49 -0.47; Ga 1.77 0.56 1.20; Ga -1.99 1.24 0.32; Ga -1.29 -0.34 -1.97; O 2.16 1.27 -0.46; O 0.19 -1.65 -1.95; In -0.97 -1.41 2.05; O -2.70 -0.20 -0.71; O -1.84 0.55 2.04; In 2.15 -0.25 -1.97; O -0.77 2.71 0.86; Ga 0.80 -2.78 -0.53; O 2.57 -1.64 -0.41; O 0.90 1.37 2.61; O -1.19 1.56 -2.62; O 0.13 -3.13 1.18", "its_own_atoms'_wavenumbers_cm⁻¹": [886, 514, 481, 450, 365, 267], "formation_energy_eV": {"r²SCAN": -0.47, "HSE06": -0.57, "DD-PBE0": -1.5, "HISS": -1.71, "HSE06, relaxed": -0.66}, "of_which_the_images'_correction_in_r²SCAN_eV": 0.22, "to_add_for_a_free_energy_eV": {"against": "0.2 bar of O₂"}}], "between_the_charges'_forms_in_r²SCAN_Å": {"0 and −1": 3.2, "0 and −2": 5.5, "−1 and −2": 5.3}, "levels_from_the_conduction_edge_eV": {"(0/−2)": {"r²SCAN": -0.19, "HSE06": -0.36, "DD-PBE0": -0.82, "HISS": -0.92, "HSE06, relaxed": -0.4}, "(0/−1)": {"r²SCAN": -0.18, "HSE06": -0.34, "DD-PBE0": -0.83, "HISS": -1.01, "HSE06, relaxed": -0.39}, "(−1/−2)": {"r²SCAN": -0.19, "HSE06": -0.38, "DD-PBE0": -0.82, "HISS": -0.82, "HSE06, relaxed": -0.41}}, "correlation_energy_U,_the_second_electron's_level_less_the_first's_eV": {"r²SCAN": -0.01, "HSE06": -0.03, "DD-PBE0": 0.01, "HISS": 0.2, "HSE06, relaxed": -0.02}, "stablest_of_these_charges_at_the_conduction_edge,_before_any_hop": {"r²SCAN": "−2", "HSE06": "−2", "DD-PBE0": "−2", "HISS": "−2", "HSE06, relaxed": "−2"}, "those_methods_agree_on_it": true, "note_on_the_runs": "A run of rough relaxations has up to four, with the time of all and the steps of the longest.", "run_times": ["rough r²SCAN relaxations of a search, in our DFT code, 7 runs (176 atoms): 611 to 2,370 s each on 8 vCPUs (AMD EPYC, Intel Xeon).", "rough r²SCAN relaxations of a search, in our DFT code, 30 runs (174 to 176 atoms): 66 to 3,016 s each on 4 vCPUs (AMD EPYC, Intel Xeon).", "relaxations with a learned potential, and not DFT, 2 runs (176 atoms): 6 s each on one shared H100.", "r²SCAN relaxation and single point, in our DFT code (176 atoms): 1,059 s on 16 vCPUs (Intel Xeon).", "single points in HSE06, DD-PBE0, HISS, with the search for lower states, in our DFT code, 4 runs (174 to 176 atoms): 58 to 133 s each on one H100.", "HSE06 relaxation and single point, in our DFT code, 4 runs (174 to 176 atoms): 28 to 58 s each on one H100.", "r²SCAN force constants by finite differences, in our DFT code, 4 runs (174 to 176 atoms): 253 to 2,260 s each on 8 vCPUs (AMD EPYC, Intel Xeon).", "r²SCAN relaxation and single point, in our DFT code, 4 runs (174 to 176 atoms): 164 to 1,154 s each on 8 vCPUs (AMD EPYC, Intel Xeon).", "the molecule O₂ in each method, in our DFT code (2 atoms): 42 s on one H200.", "single points in r²SCAN, HSE06, DD-PBE0, HISS, with the search for lower states, in our DFT code (174 atoms): 141 s on one H100.", "single points in HSE06, with the search for lower states, in our DFT code (174 atoms): 43 s on one H100."]}